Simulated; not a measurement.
{"formula": "IrCu2Al4", "space_group": "Cmmm", "property": "plasma frequency and Fermi velocity", "method": {"name": "r²SCAN", "program": "The DFT code and BoltzTraP2 26.3.1", "known_error": "In our tests on 28 metals, its plasma frequencies missed the measured ones by 13% in the median and were mostly too high, most of all in the magnets Fe and FeSn, at 1.7 and 2.6 times the measured."}, "notes": ["BoltzTraP2 interpolated the bands from 324 irreducible k-points. The sums over the Fermi surface are at 300 K, without spin–orbit coupling. The plasma frequency is Drude's, unscreened. All electrons are taken to have one mean free path λ, which isn't calculated. Correlations that make electrons heavier are left out."], "values": {"plasma_frequency_eV": 5.07, "rms_fermi_velocity_1e5_m_per_s": 7.75, "resistivity_times_mean_free_path_1e-16_ohm_m2": 16.2, "lowest_plasma_frequency_eV": 4.67, "highest_plasma_frequency_eV": 5.5, "resistivity_times_mean_free_path_along_best_axis_1e-16_ohm_m2": 13.3, "resistivity_times_mean_free_path_along_worst_axis_1e-16_ohm_m2": 20.9}, "structure": {"cell": {"a": 6.091, "b": 8.085, "c": 4.073}, "sites": [["Ir", "2a", 0, 0, 0], ["Cu", "4j", 0, 0.2382, 0.5], ["Al", "4e", 0.25, 0.25, 0], ["Al", "4h", 0.2742, 0, 0.5]], "relaxed_in": "r²SCAN", "starting_structure": "a calculated one from the Alexandria database"}, "ground_state": {"method": "r²SCAN", "program": "dft", "energy_above_hull_meV_per_atom": 0, "magnetic_order": "none"}, "notes_on_the_results": {"notes": ["The plasma frequency is 5.50 eV along a, 5.01 along c and 4.67 along b, with a root mean square of 5.07. On their own k-mesh, these sums have 0.23 states per eV and atom at the Fermi level.", "The resistivity times λ is 13.3 × 10⁻¹⁶ Ω m² along a, 16.2 along c and 20.9 along b, with a harmonic mean of 16.2."]}, "run_times": {"this_property": ["r²SCAN single point with band energies (7 atoms, 480 k-points, bands at 137 k-points): 17 s on 4 vCPUs (AMD EPYC).", "r²SCAN single point with band energies, 2 runs (7 atoms, 480 k-points): 10 s (bands at 324 k-points) and 10 s (bands at 320 k-points) on 16 vCPUs (AMD EPYC).", "BoltzTraP2, band interpolation and Boltzmann transport, 2 runs (7 atoms, 4 bands): 8 s (137 irreducible k-points) and 8 s (324 irreducible k-points) on 4 vCPUs (Intel Xeon).", "Together these used 7.5 vCPU-minutes."]}}